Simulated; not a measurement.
{"formula": "Ni3Zn2Ge", "space_group": "Cmmm", "property": "band gap", "method": {"name": "HSE06, without phonons or spin–orbit coupling", "program": "dft", "known_error": "In our tests HSE06 closed several narrow gaps, of up to 0.3 eV, and an optical one of 0.75 eV. A zero can also be false where the real crystal has a lower symmetry."}, "caution": "The crystal's structure or ground state is in some doubt; see the notes after the results.", "structure": {"cell": {"a": 4.031, "b": 12.146, "c": 2.891}, "sites": [["Ni", "2a", 0, 0, 0], ["Ni", "4i", 0, 0.344, 0], ["Zn", "4j", 0, 0.1749, 0.5], ["Ge", "2c", 0.5, 0, 0.5]], "relaxed_in": "r²SCAN", "starting_structure": "a calculated one from the Alexandria database"}, "values": {"band_gap_eV": 0.0}, "ground_state": {"method": "r²SCAN", "program": "dft", "energy_above_hull_meV_per_atom": 29, "band_gap_eV": 0.0, "magnetic_order": "none"}, "notes_on_the_results": {"notes": ["The remaining notes are on the crystal's structure and ground state.", "Another structure of this formula, one from Alexandria in space group P-3m1, lies 13 meV per atom below the crystal."]}, "run_times": {"this_property": ["HSE06 single point with band energies (6 atoms, 256 k-points, bands at 9 k-points): 16 s on 16 vCPUs (AMD EPYC)."]}}